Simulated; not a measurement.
{"material": "amorphous SiO₂/largely crystalline HfO₂ with an oxide layer of 50% Ce and 50% Po", "family": "dipole layers between amorphous silica and largely crystalline hafnia", "design": {"dopant": "Ce", "codopant": "Po", "share": 50}, "added_cations_1e14_per_cm2": {"Ce": 3.63, "Po": 3.63}, "method": "Learned potentials made this structure. NEP89 quenched the two films, and PET-MAD relaxed them, and then, with every mass set to 25 u, melted the middle of the stack at 5000 K, held it at 3200 K for 4.5 ps, cooled it to 1400 K in 9 ps and then to 100 K, and relaxed it. r²SCAN at 500 eV (PAW, Γ point, dipole correction) then relaxed it for up to 12 steps, towards 0.12 eV/Å. Atoms tagged 0 stayed where the potentials put them, and those tagged 2 moved as one body. The undoped stacks' and crystalline oxides' values were calculated beforehand in the DFT code, with the same PAW files. A threshold shift is the vacuum step of a blank, which is the same stack with a layer of HfO₂, less this stack's.", "check_against_measurements": "This method missed its check: for six elements, differences between mean shifts were 0.32 V off, where 0.25 was allowed and predicting no change gives 0.44. That supports a large change's direction, and not its size. The other quantities are unchecked. No measured shift was compared for Ce. No measured shift was compared for Po.", "limits": "There is no silicon channel, gate metal or fixed charge, and the layer was put at the interface by hand. The potentials have no explicit long-range electrostatics. PET-MAD's energies favour large dipoles more than r²SCAN's do, so it probably exaggerates differences between layers. The slab's free faces can set its gap. The melt's height is fixed by an assumed volume for each oxide, which the added thickness mostly repeats.", "note": "This is one small glass. Its step scatters from glass to glass by 0.6 to 1.2 V, depending on the layer, so only the mean of many is a prediction. A state's shares are as the DFT code divides it among the atoms, and another division would give other shares.", "zero_of_the_shifts": "The blank only adds HfO₂ to HfO₂, which should shift nothing, yet its vacuum step lies 0.26 ± 0.05 V from that of the stack with no layer, for an unknown cause. So the zero of these shifts is unsure by about that much, and those from the blank were mostly more negative than the measured ones.", "threshold_shift_of_all_cells_V": {"mean": -0.741, "standard_error": 0.06, "cells": 122, "mean_from_the_stack_with_no_layer": -0.474}, "r2SCAN": {"vacuum_step_hafnia_less_silica_eV": -1.094, "slab_gap_eV": 1.711, "highest_filled_state_shares": {"O": 0.92, "Si": 0.01, "Hf": 0.0, "Po": 0.06, "Ce": 0.0}, "lowest_empty_state_shares": {"O": 0.05, "Si": 0.0, "Hf": 0.0, "Po": 0.01, "Ce": 0.94}, "threshold_shift_V": -0.294, "largest_force_left_eV_per_angstrom": 0.085, "dopants": {"Ce": {"effective_coordination_number": 5.71, "oxygen_bond_angstrom": 2.265, "share_of_its_oxygens_on_Si": 0.17, "share_of_its_oxygens_on_Hf": 0.7}, "Po": {"effective_coordination_number": 3.46, "oxygen_bond_angstrom": 2.055, "share_of_its_oxygens_on_Si": 0.4, "share_of_its_oxygens_on_Hf": 0.27}}, "Si_O_Si_bridges": 42, "oxygens_on_one_Si": 12, "O_O_bonds": 0}, "structure_from_the_learned_potentials": {"cell_angstrom": [10.5, 10.5, 30.0], "elements": "O O O Si O O Si Si O O O O O O Si O O Si Si O O O Si O O Si Si Si Si O O O Si Si O O O O O O O O O Si O Si O O O O O O Si Si Si O Si O Si O Si O O Si O Si Si O O O O O O O Hf O O O Hf O O O Hf O O O O Hf Hf Hf O Hf Hf Hf O Hf Hf O Hf O Hf Hf O O O Hf Hf O O O O O Hf O O O Hf O O O Hf Hf O Hf O Hf Hf O O O O O O O O O Hf O O O O O O O O Po O O Po O O Ce O O O O O Ce Po O O O O Ce Po O Ce O", "tags": "001010111011001110000110000011110101011110001100110011000111111100001100212122211211121222112121112111212212211112122212222121111112221122221212111111111111111111111111", "positions_angstrom": [[1.993, 1.491, 9.078], [4.124, 2.274, 7.681], [5.432, 3.984, 11.886], [9.264, 4.665, 6.157], [8.896, 9.167, 10.393], [5.684, 2.677, 5.65], [4.8, 9.459, 9.635], [6.193, 4.562, 13.26], [8.136, 1.067, 10.416], [8.797, 4.752, 7.711], [10.186, 4.881, 12.046], [0.616, 5.589, 9.628], [2.145, 7.383, 8.141], [10.11, 0.345, 8.833], [5.346, 3.497, 10.324], [6.167, 7.874, 17.09], [6.308, 3.526, 14.504], [0.971, 0.713, 8.07], [4.201, 2.12, 6.075], [4.209, 0.537, 5.713], [8.827, 8.846, 6.166], [3.931, 10.161, 10.897], [8.677, 10.387, 9.413], [0.707, 1.694, 6.788], [6.186, 9.282, 6.146], [2.077, 8.446, 6.908], [9.853, 7.606, 6.476], [4.667, 9.713, 6.534], [1.809, 10.15, 16.614], [0.783, 4.633, 17.28], [6.285, 1.982, 16.846], [6.454, 4.325, 9.417], [0.854, 7.152, 9.106], [6.605, 0.781, 10.868], [7.365, 2.613, 7.78], [3.775, 3.558, 9.818], [4.688, 10.034, 8.122], [10.294, 8.895, 12.72], [8.889, 6.986, 11.534], [0.698, 8.093, 10.393], [9.374, 1.435, 16.543], [10.065, 7.369, 8.102], [2.804, 2.816, 5.502], [7.881, 3.848, 8.698], [3.323, 10.367, 16.153], [5.52, 3.052, 15.866], [1.689, 9.894, 7.513], [1.978, 3.761, 7.779], [8.979, 3.803, 9.921], [5.098, 8.53, 12.668], [3.549, 8.567, 6.233], [7.71, 10.076, 8.17], [4.301, 0.492, 15.062], [10.403, 4.414, 10.509], [2.926, 2.761, 8.648], [8.186, 3.61, 5.484], [1.425, 3.113, 6.394], [9.939, 3.728, 14.715], [9.014, 5.804, 12.634], [5.411, 5.913, 13.671], [4.704, 10.084, 12.359], [4.316, 2.101, 15.268], [10.45, 7.489, 16.427], [9.855, 8.279, 11.311], [9.304, 6.249, 5.74], [7.235, 2.443, 6.158], [7.643, 9.903, 6.559], [7.726, 0.898, 5.867], [5.727, 1.948, 10.219], [0.884, 3.127, 10.682], [0.268, 4.088, 5.823], [0.856, 7.983, 5.925], [8.301, 4.794, 24.464], [9.461, 8.399, 20.806], [1.756, 3.041, 24.088], [9.409, 9.768, 18.491], [8.298, 1.294, 24.46], [0.285, 10.042, 22.703], [9.671, 8.291, 22.989], [4.216, 8.168, 20.824], [1.632, 4.903, 20.713], [0.283, 3.043, 22.701], [5.516, 8.212, 19.031], [6.477, 3.477, 19.513], [9.152, 4.789, 20.846], [3.008, 10.049, 22.505], [3.971, 3.106, 18.792], [1.757, 10.042, 24.09], [1.757, 6.54, 24.084], [7.008, 6.541, 24.092], [3.773, 1.316, 20.814], [2.815, 3.177, 20.42], [4.423, 8.294, 22.986], [2.828, 9.921, 20.4], [3.051, 8.294, 24.456], [10.337, 1.37, 18.631], [8.168, 6.713, 20.406], [4.042, 6.581, 18.614], [7.004, 3.041, 24.089], [6.721, 1.148, 20.806], [8.171, 2.847, 20.331], [0.208, 4.782, 19.255], [0.608, 1.293, 24.516], [4.188, 9.896, 18.941], [3.051, 4.791, 24.454], [9.671, 1.292, 22.989], [10.035, 8.52, 14.695], [5.86, 8.295, 24.517], [5.533, 3.041, 22.698], [2.768, 6.655, 11.792], [9.495, 1.255, 20.84], [6.642, 9.933, 18.618], [8.104, 10.144, 20.249], [3.01, 6.543, 22.5], [7.692, 4.909, 12.768], [5.536, 6.543, 22.702], [4.418, 1.291, 22.989], [0.61, 4.794, 24.514], [1.284, 1.088, 17.152], [8.259, 10.042, 22.505], [7.006, 10.042, 24.088], [9.669, 4.792, 22.989], [8.301, 8.292, 24.462], [5.197, 4.807, 18.729], [0.61, 8.289, 24.515], [2.85, 6.56, 20.365], [0.297, 8.339, 19.055], [1.882, 2.07, 13.33], [0.878, 9.932, 15.265], [1.759, 8.858, 17.584], [9.318, 6.574, 14.049], [8.258, 6.542, 22.506], [0.286, 6.541, 22.695], [5.859, 4.792, 24.513], [5.149, 4.382, 16.733], [1.122, 10.482, 19.608], [4.422, 4.792, 22.984], [5.857, 1.291, 24.515], [3.004, 3.037, 22.501], [3.05, 1.293, 24.464], [4.194, 4.853, 20.742], [8.255, 3.045, 22.504], [1.665, 8.216, 20.593], [5.537, 10.043, 22.696], [6.062, 0.539, 12.377], [5.752, 7.933, 15.107], [3.782, 0.126, 13.559], [6.555, 6.222, 19.317], [4.62, 6.748, 11.502], [1.166, 2.763, 19.458], [3.824, 7.583, 15.525], [2.296, 6.6, 16.662], [6.957, 8.402, 20.485], [8.129, 1.3, 18.828], [9.832, 1.39, 13.053], [1.488, 6.536, 18.778], [9.53, 6.582, 18.964], [5.466, 1.378, 19.088], [9.848, 5.385, 15.929], [4.57, 7.888, 9.673], [5.7, 10.152, 15.29], [9.384, 3.327, 18.772], [1.204, 5.803, 15.086], [0.364, 1.946, 14.962], [0.87, 1.372, 11.777], [8.346, 9.261, 15.213], [7.757, 0.144, 16.785], [6.282, 9.854, 10.166]]}, "structure_after_r2SCAN": {"cell_angstrom": [10.5, 10.5, 30.0], "elements": "O O O Si O O Si Si O O O O O O Si O O Si Si O O O Si O O Si Si Si Si O O O Si Si O O O O O O O O O Si O Si O O O O O O Si Si Si O Si O Si O Si O O Si O Si Si O O O O O O O Hf O O O Hf O O O Hf O O O O Hf Hf Hf O Hf Hf Hf O Hf Hf O Hf O Hf Hf O O O Hf Hf O O O O O Hf O O O Hf O O O Hf Hf O Hf O Hf Hf O O O O O O O O O Hf O O O O O O O O Po O O Po O O Ce O O O O O Ce Po O O O O Ce Po O Ce O", "tags": "001010111011001110000110000011110101011110001100110011000111111100001100212122211211121222112121112111212212211112122212222121111112221122221212111111111111111111111111", "positions_angstrom": [[1.993, 1.491, 9.078], [4.124, 2.274, 7.681], [5.33, 4.019, 11.846], [9.264, 4.665, 6.157], [8.852, 9.188, 10.376], [5.684, 2.677, 5.65], [4.724, 9.461, 9.631], [6.085, 4.651, 13.182], [8.073, 1.073, 10.401], [8.797, 4.752, 7.711], [10.088, 4.859, 12.083], [0.612, 5.613, 9.681], [2.145, 7.383, 8.141], [10.11, 0.345, 8.833], [5.327, 3.515, 10.294], [5.901, 7.995, 16.994], [6.234, 3.633, 14.434], [0.971, 0.713, 8.07], [4.201, 2.12, 6.075], [4.209, 0.537, 5.713], [8.827, 8.846, 6.166], [3.842, 10.247, 10.823], [8.671, 10.417, 9.407], [0.707, 1.694, 6.788], [6.186, 9.282, 6.146], [2.077, 8.446, 6.908], [9.853, 7.606, 6.476], [4.667, 9.713, 6.534], [1.561, 10.299, 16.507], [0.45, 4.651, 17.162], [6.102, 2.058, 16.739], [6.457, 4.332, 9.412], [0.854, 7.152, 9.106], [6.544, 0.774, 10.839], [7.365, 2.613, 7.78], [3.758, 3.589, 9.797], [4.688, 10.034, 8.122], [10.247, 8.931, 12.659], [8.931, 6.98, 11.405], [0.703, 8.168, 10.335], [9.137, 1.501, 16.473], [10.065, 7.369, 8.102], [2.804, 2.816, 5.502], [7.881, 3.848, 8.698], [3.059, 10.555, 16.004], [5.39, 3.151, 15.757], [1.689, 9.894, 7.513], [1.978, 3.761, 7.779], [8.991, 3.788, 9.91], [4.89, 8.602, 12.66], [3.549, 8.567, 6.233], [7.71, 10.076, 8.17], [4.075, 0.635, 14.927], [10.386, 4.422, 10.545], [2.926, 2.761, 8.648], [8.186, 3.61, 5.484], [1.425, 3.113, 6.394], [9.417, 3.856, 14.717], [8.921, 5.857, 12.568], [5.258, 5.977, 13.593], [4.571, 10.159, 12.298], [4.187, 2.236, 15.118], [10.244, 7.635, 16.326], [9.853, 8.307, 11.246], [9.304, 6.249, 5.74], [7.235, 2.443, 6.158], [7.643, 9.903, 6.559], [7.726, 0.898, 5.867], [5.682, 1.96, 10.197], [0.91, 3.169, 10.728], [0.268, 4.088, 5.823], [0.856, 7.983, 5.925], [7.99, 4.886, 24.332], [9.168, 8.482, 20.662], [1.446, 3.133, 23.956], [9.107, 9.853, 18.364], [7.988, 1.386, 24.328], [-0.026, 10.134, 22.571], [9.361, 8.383, 22.858], [3.915, 8.257, 20.689], [1.342, 5.004, 20.578], [-0.028, 3.135, 22.569], [5.226, 8.317, 18.928], [6.179, 3.56, 19.38], [8.854, 4.889, 20.711], [2.697, 10.141, 22.373], [3.665, 3.215, 18.647], [1.446, 10.134, 23.959], [1.447, 6.632, 23.952], [6.697, 6.633, 23.96], [3.467, 1.411, 20.667], [2.524, 3.273, 20.291], [4.113, 8.386, 22.855], [2.527, 10.011, 20.275], [2.741, 8.386, 24.325], [10.044, 1.459, 18.548], [7.882, 6.805, 20.275], [3.751, 6.672, 18.466], [6.693, 3.133, 23.957], [6.418, 1.248, 20.695], [7.86, 2.939, 20.214], [-0.094, 4.862, 19.139], [0.298, 1.385, 24.385], [3.89, 9.992, 18.815], [2.741, 4.883, 24.323], [9.36, 1.384, 22.857], [9.808, 8.646, 14.592], [5.549, 8.387, 24.385], [5.222, 3.133, 22.567], [2.536, 6.797, 11.951], [9.195, 1.344, 20.715], [6.343, 10.036, 18.514], [7.797, 10.232, 20.143], [2.699, 6.635, 22.369], [7.542, 5.047, 12.621], [5.225, 6.635, 22.57], [4.108, 1.383, 22.857], [0.3, 4.886, 24.382], [1.05, 1.221, 17.092], [7.948, 10.134, 22.374], [6.696, 10.134, 23.957], [9.358, 4.884, 22.858], [7.991, 8.384, 24.33], [4.919, 4.906, 18.614], [0.3, 8.381, 24.383], [2.553, 6.65, 20.228], [0.004, 8.434, 18.914], [1.81, 2.458, 13.554], [0.617, 10.081, 15.18], [1.53, 9.002, 17.475], [9.092, 6.688, 13.97], [7.947, 6.634, 22.374], [-0.025, 6.633, 22.563], [5.548, 4.884, 24.382], [5.007, 4.472, 16.626], [0.813, 10.56, 19.503], [4.112, 4.884, 22.853], [5.547, 1.383, 24.383], [2.694, 3.129, 22.37], [2.739, 1.385, 24.333], [3.905, 4.947, 20.606], [7.944, 3.137, 22.373], [1.371, 8.298, 20.448], [5.227, 10.135, 22.564], [5.962, 0.56, 12.346], [5.497, 8.039, 15.034], [3.572, 0.293, 13.401], [6.265, 6.318, 19.204], [4.362, 6.79, 11.551], [0.859, 2.855, 19.372], [3.568, 7.711, 15.39], [2.013, 6.743, 16.532], [6.66, 8.489, 20.374], [7.834, 1.387, 18.726], [9.895, 1.426, 12.993], [1.191, 6.623, 18.63], [9.223, 6.669, 18.802], [5.158, 1.471, 18.963], [9.562, 5.528, 15.876], [4.407, 7.911, 9.724], [5.435, 10.238, 15.168], [9.079, 3.414, 18.659], [0.922, 5.847, 14.991], [0.103, 2.202, 14.988], [1.083, 1.543, 11.963], [8.086, 9.336, 15.074], [7.5, 0.201, 16.687], [6.209, 9.83, 10.176]]}, "run_times": ["melt and quench of 2 cells with the learned potential PET-MAD, 64 runs (168 atoms): 2,161 to 6,933 s each on 4 vCPUs (AMD EPYC, Intel Xeon).", "r²SCAN relaxation, 127 runs (168 atoms): 713 to 6,654 s each on 16 vCPUs (AMD EPYC, Intel Xeon).", "HSE06 single point, 4 runs (168 atoms): 959 to 1,657 s each on 16 vCPUs (AMD EPYC, Intel Xeon).", "r²SCAN relaxation, with no result as it passed its time limit: 21,604 s on 16 vCPUs (Intel Xeon)."]}